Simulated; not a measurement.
{"formula": "NaOsCl6", "space_group": "P4_2/m", "property": "band gap", "method": {"name": "HSE06, without phonons or spin–orbit coupling", "program": "dft", "known_error": "In our one test on a magnet of a 4d or 5d metal HSE06's gap was about 2 eV wider than the measured one, and in 44 magnetic insulators of 3d metals it missed by 0.7 eV on average."}, "notes": ["Whether the gap is direct is judged in the zone of the magnetic cell, which is twice as large as the crystal's primitive cell and folds its bands.", "Spin–orbit coupling, which is left out, may change this gap.", "The remaining notes are on the crystal's structure and ground state.", "The magnetic orders were compared without spin–orbit coupling, which is strong on Os, and can change which is lowest.", "r²SCAN+rVV10 can choose the wrong magnetic order, or give one to a crystal that really has none."], "caution": "The crystal's structure or ground state is in some doubt; see the notes after the results.", "values": {"band_gap_eV": 2.27, "gap_type": "indirect, but nearly direct", "least_direct_gap_eV": 2.29, "band_gap_with_spin_orbit_eV": null}, "structure": {"cell": {"a": 6.149, "c": 10.498}, "sites": [["Na", "2e", 0, 0, 0.25], ["Os", "2c", 0, 0.5, 0], ["Cl", "4j", 0.2133, 0.1908, 0], ["Cl", "8k", 0.2229, 0.6473, 0.1545]], "relaxed_in": "r²SCAN+rVV10", "starting_structure": "a calculated one from the Open Quantum Materials Database"}, "ground_state": {"method": "r²SCAN+rVV10", "program": "dft", "energy_above_hull_meV_per_atom": 0, "band_gap_eV": 1.27, "band_gap_with_spin_orbit_eV": 1.1, "magnetic_order": "antiferromagnetic"}, "notes_on_the_results": {"notes": ["HSE06 with spin–orbit coupling isn't set up here for magnets. The change that the coupling makes in r²SCAN+rVV10 would leave a gap of 2.10 eV, but what it does to this partly filled shell there needn't hold in HSE06.", "The remaining notes are on the crystal's structure and ground state.", "The ground state's band edges weren't searched for again with spin–orbit coupling, so its gap with that may be too wide."]}, "run_times": {"this_property": ["HSE06 single point with band energies (32 atoms, 8 k-points, bands at 4 k-points, spin-polarised): 50 s on 32 vCPUs (Intel Xeon)."]}}